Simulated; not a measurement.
{"formula": "Mn6Co5Ru", "space_group": "Immm", "property": "Bader charges", "method": {"name": "r²SCAN, with Bader's analysis of the density", "program": "our DFT code", "known_error": "In our tests on over 100 crystals, our DFT code's and VASP's mean charges of an element differed by 0.01 e in the median, and by about 0.3 e at most, in perchlorates, where our DFT code's match a calculation with all the electrons."}, "notes": ["A Bader charge is not an oxidation state: in a salt it's usually smaller, and in an alloy it also counts how the atoms share the space.", "Our own script averages the atoms' charges, and gives any maximum of the density on a bond between two like atoms of a non-metal or metalloid to those atoms.", "Electrons between the atoms, as in an electride, count as an atom's unless the density has a maximum there.", "The remaining notes are on the crystal's structure and ground state.", "r²SCAN puts the magnetic metals Cr, Fe and Co too low in energy beside many of their compounds, so one that has been made can seem unstable, most of all where that element is among its competing phases.", "r²SCAN can give a metal moments that are too large, or that the real one lacks, and can choose the wrong order.", "r²SCAN's large moments on Mn made several metals' volumes over 5% too large in our tests."], "values": {"mean_charges_e": {"Mn": 0.5, "Co": -0.44, "Ru": -0.81}, "mean_basin_volumes_Å3": {"Mn": 10.5, "Co": 12.5, "Ru": 16.5}}, "structure": {"cell": {"a": 4.058, "b": 5.752, "c": 12.173}, "sites": [["Mn", "4g", 0, 0.2405, 0], ["Mn", "8l", 0, 0.2543, 0.3302], ["Co", "2b", 0, 0.5, 0.5], ["Co", "4i", 0, 0, 0.1674], ["Co", "4j", 0.5, 0, 0.335], ["Ru", "2c", 0.5, 0.5, 0]], "relaxed_in": "r²SCAN", "starting_structure": "a calculated one from the Alexandria database"}, "ground_state": {"method": "r²SCAN", "program": "our DFT code", "energy_above_hull_meV_per_atom": 85, "magnetic_order": "ferrimagnetic"}, "run_times": {"this_property": ["Our DFT code, r²SCAN single point with Bader charges (12 atoms, 576 k-points, spin-polarised): 45 s on 16 vCPUs (AMD EPYC)."]}}